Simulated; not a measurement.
{"formula": "ScZr3C2", "space_group": "P-3m1", "property": "relaxed structure and formation energy", "method": {"name": "r²SCAN", "program": "dft", "known_error": "On alloys and other crystals with few anions or none in our tests, it missed measured formation enthalpies by 0.05 eV per atom and volumes by 1.5% on average. Its competing phases and elements may have used any of our builds. Put on one zero, their energies agreed within 0.13 meV per atom in nine of ten, but about one magnetic run in fifty ended in another state."}, "notes": ["A learned potential took the relaxation's first steps, and DFT finished it. No distortion of lower symmetry was looked for, except any that an order of spins or orbitals brings, so the crystal may be unstable against one.", "The hull is built from a list of measured and predicted phases of these elements, in the same method. Most of those were relaxed by a learned potential and then loosely by DFT, which in a few left the potential's cell as it was.", "In our tests the cohesive energies of 22 transition metals missed by 0.4 eV per atom on average, and a compound carries its elements' errors in proportion.", "The states at the Fermi level are averaged over about 0.1 eV.", "A label such as C1 counts that element's sites, in the structure's order.", "Our list of phases has no other structure of this formula, so none was compared."], "values": {"formation_energy_eV_per_atom": -0.64, "energy_above_hull_meV_per_atom": 98, "cohesive_energy_eV_per_atom": 6.69, "band_gap_eV": 0.0, "states_at_fermi_level_per_eV_per_atom": 0.51, "unenhanced_sommerfeld_coefficient_mJ_per_K2_per_mol_of_atoms": 1.21, "density_g_per_cm3": 5.39, "volume_Å3_per_atom": 17.61, "magnetic_order": "none", "dimensions_of_bonding": 3, "is_polar": false, "nearest_neighbours_Å": {"Zr–C": 2.28, "Sc–C": 2.31}, "neighbours": {"Sc": "3 C at 2.31 Å and 12 Zr (3 at 3.16, 6 at 3.33 and 3 at 3.53 Å)", "Zr": "3 C (2 at 2.28 and 1 at 2.31 Å), 4 Sc (1 at 3.16, 2 at 3.33 and 1 at 3.53 Å) and 8 Zr at 3.16 to 3.60 Å", "C1": "6 Zr at 2.31 Å [CZr₆ octahedron, angles 86 to 94°]", "C2": "4 Zr at 2.28 Å and 2 Sc at 2.31 Å [CZr₄Sc₂ octahedron, angles 87 to 93°]"}, "lowest_mixture_of_other_formulas": [{"formula": "Zr3C2", "space_group": "Fddd", "share_of_atoms": 0.833, "formation_energy_eV_per_atom": -0.885, "structure_is_from": "OQMD"}, {"formula": "Sc", "share_of_atoms": 0.167}], "energy_above_that_mixture_meV_per_atom": 98}, "structure": {"cell": {"a": 6.655, "c": 5.507}, "sites": [["Sc", "2d", "1/3", "2/3", 0.2333], ["Zr", "6i", 0.1694, 0.8306, 0.7744], ["C", "1a", 0, 0, 0], ["C", "3e", 0.5, 0, 0]], "relaxed_in": "r²SCAN", "before_relaxation": {"source": "a calculated one from the Alexandria database", "space_group": "P-3m1", "cell": {"a": 6.667, "c": 5.505}, "sites": [["Sc", "2d", "1/3", "2/3", 0.2335], ["Zr", "6i", 0.169, 0.831, 0.773], ["C", "1a", 0, 0, 0], ["C", "3e", 0.5, 0, 0]]}}, "notes_on_the_results": {"notes": ["Through its 3 C, Sc shares edges with 3 Zr, and corners with 3 Sc (Sc–C–Sc 180°) and 6 Zr. Through its 3 C, Zr shares edges with 1 Sc and 2 Zr, and corners with 2 Sc and 7 Zr (Zr–C–Zr 92 to 180°).", "The formation energy is relative to hcp Sc (ferromagnetic in r²SCAN, unlike the real metal; the moments lower that metal by about 40 meV per Sc atom), ω-Zr (lower in r²SCAN than its usual form) and graphite.", "No lower state came from starting with parallel spins."]}, "run_times": {"relaxation_and_ground_state": ["The learned potential PET-MAD, first guess at the structure, which DFT may not use (12 atoms): 11 s on 4 vCPUs (Intel Xeon).", "r²SCAN single point, 5 runs (12 atoms): from 9 s (189 k-points, light settings) to 38 s (189 k-points, spin-polarised, light settings) on 4 vCPUs (Intel Xeon), summing to 1.9 min.", "r²SCAN relaxation (12 atoms, 243 k-points, 6 steps): 11 s on 16 vCPUs (AMD EPYC).", "r²SCAN single point with band energies (12 atoms, 243 k-points, bands at 148 k-points): 10 s on 16 vCPUs (AMD EPYC).", "Together these used 14 vCPU-minutes."]}}